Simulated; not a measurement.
{"formula": "NaAuBr4·2H2O", "space_group": "Pnma", "property": "Bader charges", "method": {"name": "r²SCAN+rVV10, with Bader's analysis of the density", "program": "our DFT code", "known_error": "In our tests on over 100 crystals, our DFT code's and VASP's mean charges of an element differed by 0.01 e in the median, and by about 0.3 e at most, in perchlorates, where our DFT code's match a calculation with all the electrons."}, "notes": ["A Bader charge is not an oxidation state: in a salt it's usually smaller, and in an alloy it also counts how the atoms share the space.", "Our own script averages the atoms' charges, and gives any maximum of the density on a bond between two like atoms of a non-metal or metalloid to those atoms.", "The values leave out spin–orbit coupling.", "The remaining notes are on the crystal's structure and ground state.", "In our tests on compounds of Rh, Ir, Pd, Pt or Au with oxygen or a halogen, the gap in r²SCAN+rVV10 was typically 30 to 50% narrower than HSE06's, which may itself be too wide."], "structure": {"cell": {"a": 13.219, "b": 7.041, "c": 9.282}, "sites": [["Na", "4c", 0.0111, 0.25, 0.0655], ["Au", "4c", 0.0643, 0.25, 0.5175], ["O", "8d", 0.1149, 0.0008, 0.9687], ["H", "8d", 0.1442, 0.4642, 0.8767], ["H", "8d", 0.172, -0.0419, 0.0258], ["Br", "4c", 0.1741, 0.25, 0.3044], ["Br", "4c", 0.2145, 0.25, 0.6739], ["Br", "4c", 0.412, 0.25, 0.1332], ["Br", "4c", 0.4563, 0.25, 0.7689]], "relaxed_in": "r²SCAN+rVV10", "starting_structure": "a measured one from the Crystallography Open Database"}, "values": {"mean_charges_e": {"Na": 0.9, "Au": 0.54, "O": -1.23, "H": 0.59, "Br": -0.34}, "mean_basin_volumes_Å3": {"Na": 9.0, "Au": 21.4, "O": 18.8, "H": 2.6, "Br": 34.1}}, "ground_state": {"method": "r²SCAN+rVV10", "program": "our DFT code", "energy_above_hull_meV_per_atom": 0, "magnetic_order": "none"}, "notes_on_the_results": {"notes": ["The remaining notes are on the crystal's structure and ground state.", "Its volume ends 5% smaller than in the measured structure from which it began. The calculation leaves out thermal and zero-point expansion."]}, "run_times": {"this_property": ["Our DFT code, r²SCAN+rVV10 single point with Bader charges (48 atoms, 48 k-points): 21 s on 16 vCPUs (AMD EPYC)."]}}